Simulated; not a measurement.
{"formula": "Nb5Rh6Cu", "space_group": "Immm", "property": "Bader charges", "method": {"name": "r²SCAN, with Bader's analysis of the density", "program": "our DFT code", "known_error": "In our tests on over 100 crystals, our DFT code's and VASP's mean charges of an element differed by 0.01 e in the median, and by about 0.3 e at most, in perchlorates, where our DFT code's match a calculation with all the electrons."}, "notes": ["Sites are numbered by element in the order of the structure's list, and are given only where an element's atoms differ by 0.05 e or more.", "A Bader charge is not an oxidation state: in a salt it's usually smaller, and in an alloy it also counts how the atoms share the space.", "Our own script averages the atoms' charges, and gives any maximum of the density on a bond between two like atoms of a non-metal or metalloid to those atoms.", "Electrons between the atoms, as in an electride, count as an atom's unless the density has a maximum there."], "values": {"mean_charges_e": {"Nb": 1.13, "Rh": -0.94, "Cu": -0.02}, "charges_of_unlike_sites_e": {"Nb1": 0.88, "Nb2": 1.31, "Nb3": 1.07, "Rh1": -0.89, "Rh2": -0.96}, "mean_basin_volumes_Å3": {"Nb": 13.2, "Rh": 17.4, "Cu": 11.6}}, "structure": {"cell": {"a": 4.079, "b": 7.393, "c": 12.065}, "sites": [["Nb", "2a", 0, 0, 0], ["Nb", "4i", 0, 0, 0.3294], ["Nb", "4j", 0.5, 0, 0.1496], ["Rh", "4h", 0, 0.228, 0.5], ["Rh", "8l", 0, 0.2619, 0.1671], ["Cu", "2d", 0.5, 0, 0.5]], "relaxed_in": "r²SCAN", "starting_structure": "a calculated one from the Alexandria database"}, "ground_state": {"method": "r²SCAN", "program": "our DFT code", "energy_above_hull_meV_per_atom": 7, "magnetic_order": "none"}, "run_times": {"this_property": ["Our DFT code, r²SCAN single point with Bader charges (12 atoms, 540 k-points): 19 s on 16 vCPUs (AMD EPYC)."]}}